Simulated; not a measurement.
{"material": "amorphous Al₄₈Zr₃₁La₂₁ oxynitride with 13% N", "nominal_atomic_percent": {"Al": 18.79, "La": 8.22, "N": 7.91, "O": 52.94, "Zr": 12.14}, "how_its_cells_were_made": "The learned potential PET-MAD-S 1.6 cooled 6 melts of about 101 atoms (starting temperature 3800 to 4300 K) at 84 to 94 K/ps, with its pressure corrected to DFT's, to 45% of their starting temperature, and then to 300 K in a few ps. VASP, in r²SCAN+rVV10 without spin, then relaxed each glass's atoms and volume at 0 K. Springs kept the hot anions from pairing. So fast a quench leaves more disorder than a real glass has, and the composition may really crystallise or unmix.", "cell": "Number 3 of 6. One cell's values scatter about the glass's.", "atoms_in_the_cell": {"Al": 20, "La": 8, "N": 8, "O": 54, "Zr": 12}, "structure": {"method": "A learned potential's quench, last relaxed in r²SCAN+rVV10 by our DFT code.", "cubic_cell_side_angstrom": 10.911, "positions_angstrom": {"Al": [[10.52, 1.97, 0.7], [8.39, 3.83, 10.42], [6.08, 6.62, 3.08], [2.27, 5.42, 0.13], [2.13, 0.29, 0.63], [6.73, 6.35, 0.4], [8.1, 8.72, 9.43], [2.18, 6.83, 5.24], [4.15, 2.79, 7.89], [3.02, 1.67, 5.09], [4.86, 8.71, 8.78], [6.14, 4.79, 8.97], [7.24, 3.97, 2.17], [9.01, 4.96, 7.69], [1.62, 2.08, 9.13], [9.62, 9.76, 4.82], [3.77, 0.76, 2.62], [10.31, 9.97, 0.33], [3.61, 5.88, 7.99], [0.42, 5.13, 9.21]], "La": [[7.11, 0.85, 9.97], [0.97, 4.05, 6.24], [7.3, 0.88, 3.2], [1.29, 8.36, 2.51], [6.88, 7.13, 6.28], [4.22, 4.54, 4.41], [9.87, 0.96, 7.35], [4.54, 3.12, 0.45]], "N": [[8.06, 4.99, 0.91], [3.63, 0.04, 5.46], [6.0, 7.64, 1.6], [10.56, 6.3, 2.4], [8.03, 7.51, 10.78], [3.98, 0.58, 0.78], [2.3, 5.78, 9.26], [1.22, 9.68, 0.15]], "O": [[9.16, 2.27, 10.57], [6.87, 3.31, 9.64], [5.18, 10.7, 3.16], [2.65, 8.5, 5.24], [6.88, 10.23, 1.09], [0.14, 9.91, 3.79], [4.71, 4.44, 8.05], [7.7, 0.38, 7.67], [9.2, 8.1, 5.41], [3.23, 2.64, 9.37], [5.07, 7.1, 4.43], [6.53, 1.68, 5.4], [0.65, 3.38, 8.51], [8.65, 5.41, 5.85], [6.12, 4.69, 5.58], [3.94, 8.63, 10.28], [7.36, 5.52, 8.03], [9.47, 0.76, 4.86], [2.26, 5.82, 3.76], [1.11, 1.57, 10.74], [10.68, 5.7, 7.55], [3.58, 8.92, 2.53], [10.77, 4.47, 4.3], [3.33, 2.9, 6.32], [2.09, 7.01, 0.79], [1.46, 0.77, 7.93], [8.69, 8.05, 7.92], [6.04, 9.38, 5.75], [4.83, 7.18, 7.93], [7.8, 6.89, 3.46], [10.75, 9.86, 6.46], [5.49, 5.47, 10.45], [2.82, 4.33, 1.39], [1.97, 0.48, 2.47], [9.14, 10.14, 9.91], [3.78, 2.26, 3.58], [1.56, 8.41, 7.88], [9.46, 4.85, 9.47], [6.58, 2.45, 1.47], [1.26, 1.88, 4.95], [5.32, 1.54, 8.16], [0.45, 6.96, 5.4], [6.43, 9.38, 9.18], [4.03, 9.92, 7.82], [9.06, 3.23, 7.03], [8.3, 9.73, 3.53], [10.87, 7.18, 9.72], [2.88, 5.71, 6.37], [8.03, 3.32, 3.61], [5.8, 4.92, 2.65], [0.04, 2.76, 2.21], [9.9, 8.54, 1.3], [10.08, 0.44, 1.49], [0.52, 4.85, 0.2]], "Zr": [[1.86, 8.05, 9.94], [7.88, 8.63, 1.88], [4.86, 9.4, 1.06], [10.53, 7.87, 7.18], [5.89, 0.26, 6.73], [0.17, 1.0, 3.47], [9.66, 6.31, 4.3], [2.28, 10.1, 6.86], [4.43, 9.21, 4.46], [7.62, 3.48, 5.53], [0.86, 4.69, 2.52], [9.76, 6.44, 0.41]]}}, "density": {"method": "The volume that VASP's r²SCAN+rVV10 gave after the learned potential's quench.", "known_error": "It was 4% from the measured density (root mean square) in 45 oxide glasses and dense films.", "g_per_cm3": 4.76}, "thermal_conductivity": {"method": "Calculated by the harmonic theory of Allen and Feldman, in r²SCAN+rVV10 without spin, by our plane-wave PAW DFT code. That relaxed the cell's atoms again at its volume, to 0.003 eV/Å, and found its force constants by perturbation theory, at 500 eV and Γ. They were interpolated to 4×4×4 wavevectors, with the long-ranged forces of the Born charges. A mode's diffusivity sums its couplings to the others by the heat flux, and we gave that sum's delta function a Gaussian's standard deviation of 1.2 meV, which is four spacings of the lower half of the modes. The modes have Bose–Einstein statistics, and the structure is frozen at every temperature. Anharmonicity, the long free paths of sound waves, any electrons' heat and a film's interfaces are left out.", "known_error": "It usually reads low, and it failed its check on films. For about 55 bulk oxide glasses at room temperature, it gave a median 0.8 of the measured value, and 0.65 to 1.1 for eight in ten. About a quarter of those were measured as diffusivities, which we multiplied by our own heat capacities. For 19 oxide and nitride films the median was 0.8 too, but that range was 0.5 to 1.6, and it predicted the changes between one laboratory's films no better than assuming none. In–Zn and In–Ga–Zn oxides read 0.45 to 0.75, and no oxide of Hf or Zr could be checked. Other temperatures are nearly unchecked, and the cold values can be much lower still, as Si₃N₄'s was at 100 K.", "at_300_k_w_per_m_k": 0.914, "along_x_y_and_z_at_300_k_w_per_m_k": [0.908, 0.878, 0.957], "by_temperature_w_per_m_k": {"100 K": 0.421, "150 K": 0.607, "200 K": 0.744, "250 K": 0.843, "300 K": 0.914, "400 K": 1.0, "500 K": 1.06, "600 K": 1.09}}, "dielectric_response": {"method": "Perturbation theory in r²SCAN+rVV10 by our DFT code, on a shifted 2×2×2 mesh, with the ions' part from the harmonic modes at Γ. One soft mode can dominate that part in a cell.", "known_error": "These weren't themselves checked against measurements. In 356 oxide cells both constants were a median 2% above those of a method in VASP, whose static constant erred by about 25% against measured oxides. That one was 1.6 to 1.8 times too high for five of nine films with much La or Zr, and only 0.4 to 0.6 of the four highest measured constants, those of Nb₂O₅, SrTa₂O₆, LaLuO₃ and a bismuth borate.", "electronic_dielectric_constant": 4.02, "static_dielectric_constant": 17.6, "mean_born_charges_e": {"Al": 2.75, "La": 4.22, "N": -2.66, "O": -2.3, "Zr": 4.74}}, "run_times": ["r²SCAN+rVV10 relaxation, perturbation theory with a field and Allen–Feldman sums in our DFT code (102 atoms): 502 s on 16 vCPUs (AMD EPYC)."]}